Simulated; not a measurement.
{"formula": "Cs2SrPuO6", "space_group": "Fm-3m", "property": "spin–orbit splittings at the band edges", "method": {"name": "r²SCAN with spin–orbit coupling", "program": "dft", "known_error": "In our tests on 11 semiconductors with no atom heavier than tellurium, r²SCAN's split-off energies were typically 5% under the measured ones (in Carrier and Wei, arXiv:cond-mat/0403409), while its gaps are usually too narrow, and its spin splittings have had only one test against measurement (Sakano et al., arXiv:1205.3005)."}, "notes": ["The bands, and so the gap, were made self-consistent with spin–orbit coupling, with no atom moved.", "The crystal has an inversion, which with time reversal keeps every level twofold, so no band's spins are split.", "The remaining notes are on the crystal's structure and ground state.", "The ground state's two gaps alone don't show whether spin–orbit coupling has inverted the bands.", "Where empty 5f levels set the gap, that in r²SCAN can be far narrower than a hybrid functional's, and we haven't tested it against measurement.", "With spin–orbit coupling a gap in r²SCAN is usually too narrow, unless the bands are inverted, so it needn't be nearer the real one than the gap without."], "structure": {"cell": {"a": 9.016}, "sites": [["Cs", "8c", 0.25, 0.25, 0.25], ["Sr", "4a", 0, 0, 0], ["Pu", "4b", 0.5, 0.5, 0.5], ["O", "24e", 0.2814, 0, 0]], "relaxed_in": "r²SCAN", "starting_structure": "a calculated one from the Alexandria database"}, "values": {"r²SCAN_gap_without_the_coupling_eV": 0.68, "r²SCAN_gap_with_the_coupling_eV": 0.29, "valence_top_at": "Γ", "conduction_bottom_at": "L", "valence_spin_splitting_meV": 0, "valence_spin_splitting_coefficient_α_eV_Å": 0, "conduction_spin_splitting_meV": 0, "conduction_spin_splitting_coefficient_α_eV_Å": 0}, "ground_state": {"method": "r²SCAN", "program": "dft", "energy_above_hull_meV_per_atom": 54, "magnetic_order": "none"}, "notes_on_the_results": {"notes": ["Without the coupling, the valence edge at Γ is a threefold level. With it, the second pair of levels there lies under 1 meV lower than the first, and the third 480 meV lower. The closest fit to one threefold level has a split-off energy of 480 meV. That doesn't count as a value, since without the coupling another level lies only 157 meV beyond it, and may be among those pairs.", "Without the coupling, the conduction edge isn't a threefold level that lies clear of the other bands, so it gets no split-off energy."]}, "run_times": {"this_property": ["r²SCAN+SOC single point with band energies (10 atoms, 5×5×5 k-mesh, with a search for the band edges over many further k-points): 20 s on 16 vCPUs (AMD EPYC)."]}}